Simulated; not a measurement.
{"formula": "Ba2TeSe", "space_group": "Pmmn", "property": "refractive index and optical absorption", "method": {"name": "r²SCAN+rVV10 by independent particles, moved to HSE06's gap, without excitons, local fields, phonons or spin–orbit coupling", "program": "dft", "known_error": "In our tests on 54 crystals with direct gaps over 1.2 eV, it missed the refractive index measured below the gap by 3% on average, while Abbe numbers were about a quarter too high, and absorption near the edge was often only half the measured."}, "notes": ["If p, d or f levels of Te form a band edge, spin–orbit coupling mixes them, which can brighten a weak or forbidden transition, though not one that parity forbids, and can shrink the spread between polarisations.", "The onsets share the error of HSE06's gap. In our tests on 150 semiconductors to which it gave 1 to 4 eV, HSE06 missed the measured gap by 0.3 eV on average, and was up to about 1 eV too narrow in ionic ones.", "The remaining notes are on the crystal's structure and ground state.", "The gap in r²SCAN+rVV10 is typically 20 to 30% too narrow, by our tests.", "With spin–orbit coupling a gap in r²SCAN+rVV10 is usually too narrow, so it needn't be nearer the real one than the gap without."], "caution": "Some of these results are doubtful; see the notes after them.", "structure": {"origin_choice": 2, "cell": {"a": 4.797, "b": 6.838, "c": 9.653}, "sites": [["Ba", "2a", 0.25, 0.25, 0.1131], ["Ba", "2a", 0.25, 0.25, 0.6384], ["Te", "2b", 0.25, 0.75, 0.6262], ["Se", "2b", 0.25, 0.75, 0.1215]], "relaxed_in": "r²SCAN+rVV10", "starting_structure": "a calculated one from the Open Quantum Materials Database"}, "values": {"refractive_index_at_long_wavelengths": 2.27, "electronic_permittivity": 5.16, "refractive_index_at_589_nm": 2.45, "birefringence_at_long_wavelengths": 0.002, "birefringence_at_589_nm": 0.006, "abbe_number": null, "onset_of_direct_absorption_at_1_per_μm_eV": 2.7, "onset_above_band_gap_eV": 0.31, "onset_of_direct_absorption_at_10_per_μm_eV": 2.98, "direct_absorption_at_589_nm_per_μm": 0, "efficiency_of_an_ideal_solar_cell_0.5_μm_thick_by_direct_absorption_percent": 7.6}, "ground_state": {"method": "r²SCAN+rVV10", "program": "dft", "energy_above_hull_meV_per_atom": 16, "magnetic_order": "none"}, "notes_on_the_results": {"notes": ["Every transition is moved up by 0.42 eV, which makes the least direct gap 2.41 eV, as in HSE06. That is also its band gap, to within 0.02 eV.", "The transition across r²SCAN+rVV10's least direct gap, at Γ, is forbidden or nearly so: its Kane energy 2|p|²/m is under 0.01 eV. The first transition at that point whose mean Kane energy is 1 eV or more lies 0.30 eV higher.", "Some polarisation reaches 1 per μm at 2.69 eV, and at 2.78 eV all of them do, a spread of 0.09 eV. By axis, it is first reached at 2.69 eV along a, 2.78 eV along b and 2.70 eV along c.", "Up to 9 eV, the mean ε₂, smoothed by 0.1 eV, has a peak of 8.1 at 6.2 eV.", "The mean index rises by 0.2070 from 656 to 486 nm, for an Abbe number of 7.0, which doesn't count, since the crystal absorbs at or near those wavelengths.", "Sunlight (AM1.5G) offers 7.6 mA/cm² above the band gap of 2.39 eV, of which a film 500 nm thick on a mirror, with no reflection at its front, absorbs 4.0. With only the radiative loss of a perfect absorber with that gap, a film's efficiency would be 7.6%.", "Spin–orbit coupling, which is left out, narrows the least direct gap by 0.24 eV, and may move the onsets by as much."]}, "run_times": {"this_property": ["HSE06 single point with band energies (8 atoms, 32 k-points, bands at 1 k-point): 8 s on 16 vCPUs (AMD EPYC).", "r²SCAN+rVV10 single point with independent-particle optics (8 atoms, 48 k-points, 24-point k-mesh for the optics, 126 bands, k·p interpolation between the k-points): 70 s on 4 vCPUs (Intel Xeon).", "r²SCAN+rVV10 single point with independent-particle optics (8 atoms, 48 k-points, 1 k-point for the optics, 38 empty bands): 31 s on 4 vCPUs (Intel Xeon).", "Together these used 8.9 vCPU-minutes."]}}